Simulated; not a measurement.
{"formula": "Co4(C2O4)(PO4)2·2H2O", "space_group": "P2_1/c", "property": "Bader charges", "method": {"name": "r²SCAN+U+rVV10 (U = 2.3 eV on Co), with Bader's analysis of the density", "program": "our DFT code", "known_error": "In our tests on over 100 crystals, our DFT code's and VASP's mean charges of an element differed by 0.01 e in the median, and by about 0.3 e at most, in perchlorates, where our DFT code's match a calculation with all the electrons."}, "notes": ["Sites are numbered by element in the order of the structure's list, and are given only where an element's atoms differ by 0.05 e or more.", "A Bader charge is not an oxidation state: in a salt it's usually smaller, and in an alloy it also counts how the atoms share the space.", "Our own script averages the atoms' charges, and gives any maximum of the density on a bond between two like atoms of a non-metal or metalloid to those atoms.", "The remaining notes are on the crystal's structure and ground state.", "In our tests on oxides, the gap in r²SCAN with a U missed measured ones by 0.5 eV on average, and was about as often too wide as too narrow.", "r²SCAN+U+rVV10 can choose the wrong magnetic order, or give one to a crystal that really has none."], "structure": {"cell": {"a": 7.82, "b": 4.757, "c": 15.297, "beta": 115.85}, "sites": [["Co", "4e", 0.0678, 0.0322, 0.3604], ["Co", "4e", 0.3876, 0.5302, 0.3027], ["H", "4e", 0.1342, 0.7643, 0.0161], ["H", "4e", 0.2903, 0.5273, 0.035], ["C", "4e", 0.4322, 0.1239, 0.9926], ["P", "4e", 0.188, 0.5273, 0.6867], ["O", "4e", 0.0357, 0.6383, 0.5906], ["O", "4e", 0.1445, 0.6731, 0.7671], ["O", "4e", 0.1847, 0.2053, 0.6919], ["O", "4e", 0.211, 0.6684, 0.9879], ["O", "4e", 0.3316, 0.1996, 0.9058], ["O", "4e", 0.3879, 0.6404, 0.7092], ["O", "4e", 0.433, 0.2329, 0.0672]], "relaxed_in": "r²SCAN+U+rVV10 (U = 2.3 eV on Co)", "starting_structure": "a calculated one from the Materials Project"}, "values": {"mean_charges_e": {"Co": 1.46, "H": 0.65, "C": 1.76, "P": 3.86, "O": -1.41}, "charges_of_unlike_sites_e": {"O1": -1.51, "O2": -1.52, "O3": -1.52, "O4": -1.26, "O5": -1.26, "O6": -1.52, "O7": -1.25}, "mean_basin_volumes_Å3": {"Co": 9.7, "H": 1.6, "C": 4.1, "P": 2.8, "O": 14.1}}, "ground_state": {"method": "r²SCAN+U+rVV10", "program": "our DFT code", "energy_above_hull_meV_per_atom": 36, "magnetic_order": "antiferromagnetic"}, "run_times": {"this_property": ["Our DFT code, r²SCAN+U+rVV10 single point with Bader charges (52 atoms, 80 k-points, spin-polarised): 4.2 min on 16 vCPUs (AMD EPYC)."]}}